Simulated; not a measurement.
{"formula": "C18H12Lu2O14", "space_group": "P-1", "property": "point defect", "of": {"defect": "Cl on O's site", "site": ["O", "2i", 0.3583, 0.5502, 0.3346]}, "method": {"name": "HSE06 supercell at one k-point, with the atoms held where r²SCAN+rVV10 left them after a search in PBEsol, and corrected for its size", "program": "VASP 6.6.1, with our DFT code for the band gap and the permittivities, and pydefect 0.10.1 for the correction"}, "notes": ["Only the nearest neighbours are listed, so longer bonds may be left out.", "The remaining notes are on the crystal's structure and ground state.", "The gap in r²SCAN+rVV10 is typically 20 to 30% too narrow, by our tests."], "caution": "Some of these results are doubtful; see the notes after them.", "structure": {"cell": {"a": 6.957, "b": 7.426, "c": 10.077, "alpha": 74.88, "beta": 71.67, "gamma": 87.99}, "sites": [["Lu", "2i", 0.1886, 0.2836, 0.4863], ["H", "2i", 0.228, 0.4101, 0.1489], ["H", "2i", 0.182, 0.8046, 0.0889], ["H", "2i", 0.3398, 0.3887, 0.8959], ["H", "2i", 0.276, 0.6606, 0.332], ["H", "2i", 0.4314, 0.8085, 0.8497], ["H", "2i", 0.4937, 0.5859, 0.333], ["C", "2i", 0.0639, 0.4905, 0.8565], ["C", "2i", 0.126, 0.4659, 0.7077], ["C", "2i", 0.1281, 0.4477, 0.0839], ["C", "2i", 0.1913, 0.4373, 0.9415], ["C", "2i", 0.212, 0.9886, 0.2794], ["C", "2i", 0.3222, 0.8888, 0.0496], ["C", "2i", 0.3602, 0.997, 0.1339], ["C", "2i", 0.4176, 0.9285, 0.5575], ["C", "2i", 0.4613, 0.8909, 0.9161], ["O", "2i", 0.0317, 0.5374, 0.6193], ["O", "2i", 0.1117, 0.8344, 0.3485], ["O", "2i", 0.198, 0.1291, 0.3273], ["O", "2i", 0.2471, 0.9887, 0.6062], ["O", "2i", 0.2672, 0.357, 0.6723], ["O", "2i", 0.3583, 0.5502, 0.3346], ["O", "2i", 0.4707, 0.7638, 0.5921]], "relaxed_in": "r²SCAN+rVV10", "starting_structure": "a measured one from the Crystallography Open Database"}, "values": {"host_band_gap_eV": 4.33, "stable_charges": [1, 0], "further_charges_may_be_stable": true, "transition_levels": [{"charges": "+1/0", "above_valence_band_eV": null, "below_conduction_band_eV": null}]}, "ground_state": {"method": "r²SCAN+rVV10", "program": "our DFT code", "energy_above_hull_meV_per_atom": 130, "magnetic_order": "none"}, "notes_on_the_results": {"notes": ["Charges from +1 to −1 were calculated, in a supercell of 92 atoms whose images lie 10.0 Å apart. There, at one mean-value k-point, away from Γ, VASP relaxed eleven defect structures with PBEsol, and then, with r²SCAN+rVV10, the best at each charge that the defect held. A relaxation stops, often at its first step in the second functional, once it is predicted to gain under 4 meV more in the first or 8 meV in the second, and that gain is counted. One that runs out of steps may have up to 50 meV left. The size correction (after Kumagai and Oba) uses a static permittivity of 4.1 to 5.9 by axis. Of three sites it is on the one that is lowest at a charge of +1, by 0.47 and 1.25 eV in PBEsol. Its other charges were started only there, and on another site its levels may differ. Of the seven sites that O has, only three were calculated.", "VASP then ran HSE06 on two of the defect's structures and on the perfect cell, with the atoms held. Those are the states that were stable in r²SCAN or might become so, and the hybrid hasn't tested any other charge. The valence-band top is the perfect cell's highest level, moved by r²SCAN's step from its k-point to the true top, and the gap of 4.3 eV is HSE06's by our DFT code.", "A carrier that is widely spread in r²SCAN isn't shown to be localised in the hybrid. In so small a cell its exchange with itself and the size correction then make its level too deep, so that isn't settled.", "As the Fermi level rises through the gap, the defect's charge goes from +1 to 0. (+1/0) isn't settled, and came out 3.31 eV above the valence-band top and 1.02 eV below the conduction-band bottom. No negative state was found to be stable in the gap.", "Counting from the valence-band top, the study from r²SCAN+rVV10's energies, in the same gap, has (+1/0) not settled.", "At a charge of +1, it has 2 H at 1.79 to 1.82 Å, where O had 2 H at 0.98 Å, and lies 0.6 Å off the site, and 2 H atoms have moved 0.8 Å away from the defect's site. At a charge of 0, with one unpaired electron and 52% of the atoms' spin on two C and one O, it has 2 H at 1.77 to 1.89 Å, where O had 2 H at 0.98 Å, and lies 0.6 Å off the site, and 2 H atoms have moved 0.8 to 0.9 Å away from the defect's site.", "At a charge of 0 the structure wasn't relaxed in the hybrid, and may spread the electron too far in so polar a crystal, so its level may be deeper.", "At a charge of −1 the extra electrons spread widely from each of the search's usual starting structures that settled in PBEsol, whose conduction band lies too low. A DX centre isn't ruled out.", "HSE06 often makes so wide a gap too narrow, by a few tenths of an eV or, in the widest, by over 2 eV, so levels may lie further from one edge or both than is given, and one just inside the true gap may be missed."], "on_the_method": {"known_error": "Twenty donors' levels were 0.13 eV from measured ones on average, but the eight deeper than 0.1 eV were 0.3 off and the worst 1.2."}}, "run_times": {"this_property": ["Our DFT code, r²SCAN single point, 2 runs (46 atoms): 8 s (24 k-points) and 24 s (100 k-points) on 16 vCPUs (AMD EPYC).", "Our DFT code, r²SCAN single point with band energies, 3 runs (46 atoms, 24 k-points): from 16 s (bands at 15 k-points) to 28 s (bands at 108 k-points) on 16 vCPUs, summing to 61 s.", "Our DFT code, HSE06 single point with band energies (46 atoms, 12 k-points, bands at 3 k-points): 2.6 min on 16 vCPUs (AMD EPYC).", "Our DFT code, r²SCAN single point with band energies (46 atoms, 48 k-points, bands at 4 k-points): 8 s on 16 vCPUs (AMD EPYC).", "Our DFT code, r²SCAN DFPT Γ-point phonons, permittivity and Born charges with their ground state (46 atoms, 24 k-points, further k-points of its own for the field's response): 4.3 min on 16 vCPUs (Intel Xeon).", "pydefect, finite-size charge corrections, 18 runs: 2 to 4 s each on 4 vCPUs, summing to 40 s.", "Its runs, timed or not, include those on the perfect crystal, and the semilocal search for the defect's structures."]}}